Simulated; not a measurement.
{"formula": "YBiTe", "space_group": "P4/nmm", "property": "Bader charges", "method": {"name": "r²SCAN+rVV10, with Bader's analysis of the density", "program": "our DFT code", "known_error": "In our tests on over 100 crystals, our DFT code's and VASP's mean charges of an element differed by 0.01 e in the median, and by about 0.3 e at most, in perchlorates, where our DFT code's match a calculation with all the electrons."}, "notes": ["A Bader charge is not an oxidation state: in a salt it's usually smaller, and in an alloy it also counts how the atoms share the space.", "Our own script averages the atoms' charges, and gives any maximum of the density on a bond between two like atoms of a non-metal or metalloid to those atoms.", "Electrons between the atoms, as in an electride, count as an atom's unless the density has a maximum there.", "The values leave out spin–orbit coupling."], "structure": {"origin_choice": 2, "cell": {"a": 4.36, "c": 9.325}, "sites": [["Y", "2c", 0.25, 0.25, 0.2846], ["Bi", "2a", 0.75, 0.25, 0], ["Te", "2c", 0.25, 0.25, 0.6248]], "relaxed_in": "r²SCAN+rVV10", "starting_structure": "a calculated one from the Alexandria database"}, "values": {"mean_charges_e": {"Y": 1.77, "Bi": -0.52, "Te": -1.26}, "mean_basin_volumes_Å3": {"Y": 16.9, "Bi": 32.5, "Te": 39.2}}, "ground_state": {"method": "r²SCAN+rVV10", "program": "our DFT code", "energy_above_hull_meV_per_atom": 0, "magnetic_order": "none"}, "run_times": {"this_property": ["Our DFT code, r²SCAN+rVV10 single point with Bader charges (6 atoms, 486 k-points): 15 s on 4 vCPUs (AMD EPYC)."]}}